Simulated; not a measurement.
{"formula": "Cr4GaC2As", "space_group": "P-6m2", "property": "relaxed structure and formation energy", "method": {"name": "r²SCAN", "program": "dft", "known_error": "On magnetic metals in our tests, it missed measured formation enthalpies by 0.08 eV per atom and volumes by 2% on average. Its competing phases and elements may have used any of our builds. Put on one zero, their energies agreed within 0.13 meV per atom in nine of ten, but about one magnetic run in fifty ended in another state."}, "notes": ["A learned potential took the relaxation's first steps, and DFT finished it. No distortion of lower symmetry was looked for, except any that an order of spins or orbitals brings, so the crystal may be unstable against one.", "The hull is built from a list of measured and predicted phases of these elements, in the same method. Most of those were relaxed by a learned potential and then loosely by DFT, which in a few left the potential's cell as it was.", "In our tests the cohesive energies of 22 transition metals missed by 0.4 eV per atom on average, and a compound carries its elements' errors in proportion.", "The states at the Fermi level are averaged over about 0.1 eV.", "A label such as Cr1 counts that element's sites, in the structure's order.", "Our list of phases has no other structure of this formula, so none was compared.", "r²SCAN puts the magnetic metals Cr, Fe and Co too low in energy beside many of their compounds, so one that has been made can seem unstable, most of all where that element is among its competing phases. In our tests, the formation energies of CoSb, Co₂P, Zr₂Co, HfCo₂, FeGe, FeSi and Cr₃Si lay about 0.1 to 0.2 eV per atom above measured ones, but those of Pt's alloys with Cr or Fe (CrPt₃, FePt, FePt₃ and Fe₃Pt) lay about as far below.", "r²SCAN can give a metal moments that are too large, or that the real one lacks, and can choose the wrong order."], "structure": {"cell": {"a": 3.055, "c": 11.832}, "sites": [["Cr", "2g", 0, 0, 0.3455], ["Cr", "2h", "1/3", "2/3", 0.1742], ["Ga", "1a", 0, 0, 0], ["C", "2i", "2/3", "1/3", 0.2581], ["As", "1d", "1/3", "2/3", 0.5]], "relaxed_in": "r²SCAN", "before_relaxation": {"source": "a calculated one from the Open Quantum Materials Database", "space_group": "P-6m2", "cell": {"a": 2.943, "c": 12.018}, "sites": [["Cr", "2g", 0, 0, 0.3416], ["Cr", "2h", "1/3", "2/3", 0.171], ["Ga", "1a", 0, 0, 0], ["C", "2i", "2/3", "1/3", 0.2545], ["As", "1d", "1/3", "2/3", 0.5]]}}, "values": {"formation_energy_eV_per_atom": -0.1, "energy_above_hull_meV_per_atom": 54, "cohesive_energy_eV_per_atom": 4.46, "band_gap_eV": 0.0, "states_at_fermi_level_per_eV_per_atom": 0.39, "unenhanced_sommerfeld_coefficient_mJ_per_K2_per_mol_of_atoms": 0.91, "density_g_per_cm3": 6.54, "volume_Å3_per_atom": 11.95, "magnetic_order": "ferrimagnetic", "kind_of_order_is_decided_in_this_method": true, "net_moment_μB_per_formula_unit": 0.08, "dimensions_of_bonding": 3, "is_polar": false, "nearest_neighbours_Å": {"Cr–C": 2.02, "Cr–As": 2.54, "Cr–Ga": 2.71}, "neighbours": {"Cr1": "3 C at 2.04 Å, 3 As at 2.54 Å and 9 Cr (3 at 2.69 and 6 at 3.05 Å) [CrC₃As₃ octahedron, angles 74 to 97°]", "Cr2": "3 C at 2.02 Å, 9 Cr (3 at 2.69 and 6 at 3.05 Å) and 3 Ga at 2.71 Å", "Ga": "6 Cr at 2.71 Å and 6 Ga at 3.05 Å [anticuboctahedron]", "C": "6 Cr (3 at 2.02 and 3 at 2.04 Å)", "As": "6 Cr at 2.54 Å"}, "lowest_mixture_of_other_formulas": [{"formula": "Cr2GaC", "space_group": "P6_3/mmc", "share_of_atoms": 0.5, "formation_energy_eV_per_atom": -0.105, "structure_is_from": "the Materials Project"}, {"formula": "CrAs", "space_group": "P6_3/mmc", "share_of_atoms": 0.25, "formation_energy_eV_per_atom": -0.404, "structure_is_from": "the Materials Project"}, {"formula": "Cr3C2", "space_group": "Pnma", "share_of_atoms": 0.208, "formation_energy_eV_per_atom": -0.004, "structure_is_from": "the Materials Project"}, {"formula": "C", "share_of_atoms": 0.042}], "energy_above_that_mixture_meV_per_atom": 54}, "notes_on_the_results": {"notes": ["Through its 3 C and 3 As, Cr1 shares a face with 1 Cr, edges with 9 Cr, and corners with 9 Cr (Cr–C/As–Cr 139 to 179°). Through its 3 C, Cr2 shares edges with 3 Cr, and corners with 9 Cr (Cr–C–Cr 98 to 179°). That count leaves out Ga.", "The formation energy is relative to antiferromagnetic bcc Cr, α-Ga, graphite and black As (not its usual form)."]}, "run_times": {"relaxation_and_ground_state": ["The learned potential PET-OMat, first guess at the structure, which DFT may not use (8 atoms): 13 s on 4 vCPUs (AMD EPYC).", "r²SCAN single point, 26 runs: from 6 s (8 atoms, 432 k-points, light settings) to 33 s (8 atoms, 1,280 k-points, spin-polarised) on 4 vCPUs, summing to 7.0 min.", "r²SCAN single point, 12 runs (16 atoms, spin-polarised): from 8 s (216 k-points, light settings) to 30 s (288 k-points, light settings) on 16 vCPUs, summing to 3.2 min.", "r²SCAN relaxation, 8 runs (spin-polarised): from 14 s (8 atoms, 676 k-points, 8 steps) to 34 s (16 atoms, 192 k-points, 8 steps) on 16 vCPUs (AMD EPYC), summing to 3.1 min.", "r²SCAN single point with band energies (8 atoms, 1,280 k-points, bands at 204 k-points, spin-polarised): 15 s on 16 vCPUs (AMD EPYC).", "Together these used 2.2 vCPU-hours."]}}